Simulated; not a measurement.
{"formula": "La4RhIn12", "space_group": "Im-3m", "property": "Bader charges", "method": {"name": "r²SCAN, with Bader's analysis of the density", "program": "our DFT code", "known_error": "In our tests on over 100 crystals, our DFT code's and VASP's mean charges of an element differed by 0.01 e in the median, and by about 0.3 e at most, in perchlorates, where our DFT code's match a calculation with all the electrons."}, "notes": ["Sites are numbered by element in the order of the structure's list, and are given only where an element's atoms differ by 0.05 e or more.", "A Bader charge is not an oxidation state: in a salt it's usually smaller, and in an alloy it also counts how the atoms share the space.", "Our own script averages the atoms' charges, and gives any maximum of the density on a bond between two like atoms of a non-metal or metalloid to those atoms.", "Electrons between the atoms, as in an electride, count as an atom's unless the density has a maximum there."], "values": {"mean_charges_e": {"La": 1.28, "Rh": -0.91, "In": -0.35}, "charges_of_unlike_sites_e": {"In1": -0.44, "In2": -0.26}, "mean_basin_volumes_Å3": {"La": 24.1, "Rh": 22.8, "In": 26.6}}, "structure": {"cell": {"a": 9.573}, "sites": [["La", "8c", 0.25, 0.25, 0.25], ["Rh", "2a", 0, 0, 0], ["In", "12d", 0.25, 0, 0.5], ["In", "12e", 0.2807, 0, 0]], "relaxed_in": "r²SCAN", "starting_structure": "a calculated one from the Alexandria database"}, "ground_state": {"method": "r²SCAN", "program": "our DFT code", "energy_above_hull_meV_per_atom": 0, "magnetic_order": "none"}, "run_times": {"this_property": ["Our DFT code, r²SCAN single point with Bader charges (17 atoms, 8×8×8 k-mesh): 30 s on 16 vCPUs (AMD EPYC)."]}}